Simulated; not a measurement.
{"formula": "CuSc6S4", "space_group": "Cmcm", "property": "relaxed structure and formation energy", "method": {"name": "r²SCAN", "program": "dft", "known_error": "On compounds other than oxides and halides in our tests, it missed measured formation enthalpies by 0.06 eV per atom and volumes by 1.6% on average. Its competing phases and elements may have used any of our builds. Put on one zero, their energies agreed within 0.13 meV per atom in nine of ten, but about one magnetic run in fifty ended in another state."}, "notes": ["A learned potential took the relaxation's first steps, and DFT finished it. No distortion of lower symmetry was looked for, except any that an order of spins or orbitals brings, so the crystal may be unstable against one.", "The hull is built from a list of measured and predicted phases of these elements, in the same method. Most of those were relaxed by a learned potential and then loosely by DFT, which in a few left the potential's cell as it was.", "In our tests the cohesive energies of 22 transition metals missed by 0.4 eV per atom on average, and a compound carries its elements' errors in proportion.", "The states at the Fermi level are averaged over about 0.1 eV.", "A label such as Sc1 counts that element's sites, in the structure's order.", "The formation energy is relative to fcc Cu, hcp Sc (ferromagnetic in r²SCAN, unlike the real metal; the moments lower that metal by about 40 meV per Sc atom) and orthorhombic S₈.", "Our list of phases has no other structure of this formula, so none was compared."], "values": {"formation_energy_eV_per_atom": -1.6, "energy_above_hull_meV_per_atom": 0, "cohesive_energy_eV_per_atom": 5.23, "band_gap_eV": 0.0, "states_at_fermi_level_per_eV_per_atom": 0.52, "unenhanced_sommerfeld_coefficient_mJ_per_K2_per_mol_of_atoms": 1.22, "density_g_per_cm3": 3.75, "volume_Å3_per_atom": 18.57, "magnetic_order": "none", "dimensions_of_bonding": 3, "is_polar": false, "nearest_neighbours_Å": {"Sc–S": 2.55, "Cu–Sc": 2.7}, "neighbours": {"Cu": "8 Sc (2 at 2.70, 4 at 2.76 and 2 at 3.30 Å)", "Sc1": "6 S (2 at 2.56 and 4 at 2.59 Å) and 12 Sc (6 at 3.64, 4 at 3.66 and 2 at 3.68 Å) [ScS₆ octahedron]", "Sc2": "2 S at 2.55 Å, 2 Cu at 2.70 Å and 12 Sc at 3.59 to 3.69 Å", "Sc3": "5 S (2 at 2.56, 2 at 2.59 and 1 at 2.62 Å), 1 Cu at 3.30 Å and 10 Sc at 3.54 to 3.68 Å", "Sc4": "3 S (1 at 2.57 and 2 at 2.58 Å), 2 Cu at 2.76 Å and 11 Sc at 3.17 to 3.69 Å", "S1": "6 Sc (1 at 2.55, 3 at 2.56 and 2 at 2.58 Å)", "S2": "6 Sc (1 at 2.57, 4 at 2.59 and 1 at 2.62 Å)"}, "shortest_distances_of_other_pairs_Å": {"Cu–Cu": 3.64}, "lowest_mixture_of_other_formulas": [{"formula": "ScS", "space_group": "P6_3/mmc", "share_of_atoms": 0.727, "formation_energy_eV_per_atom": -2.123, "structure_is_by_analogy": true}, {"formula": "Sc2Cu", "space_group": "Pnma", "share_of_atoms": 0.273, "formation_energy_eV_per_atom": -0.205, "structure_is_by_analogy": true}], "energy_above_that_mixture_meV_per_atom": 0}, "structure": {"cell": {"a": 3.641, "b": 11.992, "c": 18.711}, "sites": [["Cu", "4c", 0, 0.1625, 0.25], ["Sc", "4a", 0, 0, 0], ["Sc", "4c", 0, 0.8289, 0.25], ["Sc", "8f", 0, 0.2741, 0.0885], ["Sc", "8f", 0, 0.4486, 0.6653], ["S", "8f", 0, 0.0872, 0.6248], ["S", "8f", 0, 0.3602, 0.5403]], "relaxed_in": "r²SCAN", "before_relaxation": {"source": "a calculated one from the Alexandria database", "space_group": "Cmcm", "cell": {"a": 3.657, "b": 12.035, "c": 18.722}, "sites": [["Cu", "4c", 0, 0.1606, 0.25], ["Sc", "4a", 0, 0, 0], ["Sc", "4c", 0, 0.8262, 0.25], ["Sc", "8f", 0, 0.2745, 0.0872], ["Sc", "8f", 0, 0.4504, 0.6645], ["S", "8f", 0, 0.0882, 0.6251], ["S", "8f", 0, 0.3607, 0.5405]]}}, "notes_on_the_results": {"notes": ["Through its 2 to 6 S, each Sc shares edges with 0 to 12 Sc, and corners with 6 to 10 Sc (Sc–S–Sc 87 to 179°). That count leaves out Cu.", "The relaxed crystal is itself among the listed phases, one from Alexandria.", "No lower state came from starting with parallel or opposed spins."]}, "run_times": {"relaxation_and_ground_state": ["The learned potential PET-MAD, first guess at the structure, which DFT may not use (22 atoms): 23 s on 4 vCPUs (AMD EPYC).", "r²SCAN single point, 2 runs (22 atoms): 37 s (80 k-points, light settings) and 67 s (40 k-points, spin-polarised) on 4 vCPUs (Intel Xeon).", "r²SCAN single point, 12 runs: from 23 s (22 atoms, 80 k-points, spin-polarised, light settings) to 66 s (44 atoms, 40 k-points, spin-polarised, light settings) on 16 vCPUs (Intel Xeon), summing to 7.9 min.", "r²SCAN relaxation (22 atoms, 90 k-points, 5 steps): 25 s on 16 vCPUs (Intel Xeon).", "r²SCAN single point with band energies (22 atoms, 216 k-points, bands at 126 k-points): 57 s on 16 vCPUs (Intel Xeon).", "Together these used 2.6 vCPU-hours."]}}